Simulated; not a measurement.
{"formula": "CePt3Al5", "space_group": "Pnma", "property": "magnetic ground state among collinear orders", "method": {"name": "r²SCAN", "program": "dft", "known_error": "On compounds of Ce, Yb and the actinides in our tests, it told rightly whether a magnet has a net moment or is an antiferromagnet in 29 of 41, and gave moments to 30 of 43 that have no magnetic order. Its competing phases and elements may have used any of our builds. Put on one zero, their energies agreed within 0.13 meV per atom in nine of ten, but about one magnetic run in fifty ended in another state."}, "notes": ["The moments are spins alone, and a site's is that within a sphere whose radius is about 0.4 of its atom's shortest bond.", "The values with spin–orbit coupling rest on a further run, with no atom moved and the spins started along c. All the others leave it out. A small change in Ce's spin doesn't show that the coupling matters little.", "r²SCAN leaves the 4f electron of trivalent Ce at the Fermi level, which can make an insulator a metal. A partly filled 4f shell has several states in r²SCAN, and a calculation can end in one that is up to 0.1 eV per atom above the lowest.", "r²SCAN can give a metal moments that are too large, or that the real one lacks, and can choose the wrong order.", "The moment on Ce is the spin alone, without the orbital moment, which opposes the spin and is usually larger."], "caution": "Some of these results are doubtful; see the notes after them.", "structure": {"cell": {"a": 20.651, "b": 4.142, "c": 7.32}, "sites": [["Ce", "4c", 0.1401, 0.25, 0.1173], ["Pt", "4c", 0.2379, 0.25, 0.6187], ["Pt", "4c", 0.4157, 0.25, 0.9214], ["Pt", "4c", 0.4279, 0.25, 0.3377], ["Al", "4c", 0.0171, 0.25, 0.3872], ["Al", "4c", 0.1173, 0.25, 0.6443], ["Al", "4c", 0.2914, 0.25, 0.9276], ["Al", "4c", 0.2996, 0.25, 0.3126], ["Al", "4c", 0.4927, 0.25, 0.6319]], "relaxed_in": "r²SCAN", "starting_structure": "a measured one from the Crystallography Open Database"}, "values": {"magnetic_order": "antiferromagnetic", "kind_of_order_is_decided_in_this_method": false, "net_moment_μB_per_formula_unit": 0.0, "site_moments_μB": {"Ce": [0.92, -0.92]}, "with_spin_orbit": {"sizes_of_spin_moments_μB": {"Ce": 0.89}}, "without_it_on_the_same_k_points": {"sizes_of_spin_moments_μB": {"Ce": 0.91}}, "list_of_orders": [{"order": "the ground state's order (spins opposed in all of the Ce–Ce pairs at 4.14 Å, half at 6.19 Å, half at 6.38 Å and none at 7.32 Å)", "energy_meV_per_magnetic_atom": -2.7}, {"order": "spins opposed in all of the Ce–Ce pairs at 4.14 Å, half at 6.19 Å, half at 6.38 Å and all at 7.32 Å", "energy_meV_per_magnetic_atom": -1.4}, {"order": "spins opposed in none of the Ce–Ce pairs at 4.14 Å, half at 6.19 Å, all at 6.38 Å and all at 7.32 Å", "energy_meV_per_magnetic_atom": -0.8}, {"order": "spins opposed in none of the Ce–Ce pairs at 4.14 Å, none at 6.19 Å, all at 6.38 Å and none at 7.32 Å", "energy_meV_per_magnetic_atom": -0.2}, {"order": "parallel spins", "energy_meV_per_magnetic_atom": 0}]}, "ground_state": {"method": "r²SCAN", "program": "dft", "energy_above_hull_meV_per_atom": 0}, "notes_on_the_results": {"notes": ["By their coarse meshes of k-points, the list's energies can be several meV off.", "The magnetic order is undecided, since the lowest states are too close to rank with confidence. One of them has a net moment of 1.0 μB per formula unit, and the values are for another. Spins are opposed in all of the Ce–Ce pairs at 4.14 Å. The spins form (010) layers 2.1 Å apart, two up and two down.", "This is the lowest state found from ten collinear starts. The list's distances and energies, per Ce, are from rougher runs with fewer k-points, on the structure relaxed from parallel spins. With the full k-points, and relaxed only where that promised a gain, this state lies 1.4 meV per Ce below parallel spins. Relaxing this order promised next to no gain, so its structure is the one to which the parallel start relaxed. The list leaves out further states, from −0.1 up."]}}